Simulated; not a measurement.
{"formula": "Fe2VSe4", "space_group": "C2/m", "property": "phonon-limited electrical resistivity", "method": {"name": "Harmonic phonons and their coupling to each spin's electrons by linear response in PBEsol, without spin–orbit coupling, and then the Boltzmann equation with the spins held in the ground state's order, whose result our own script scales to the converged plasma energies", "program": "dft", "known_error": "It leaves out magnons and disorder of the spins, and in our tests it gave 0.24 to 0.79 times the measured resistivities of seven magnets that are ordered at 300 K, and Fe's current a polarisation of 21%, against 77% measured in a film (arXiv:2412.20531)."}, "notes": ["The mesh of phonons stands for a supercell 13 Å wide.", "Magnons and disorder of the spins are left out. They add to the resistivity and mix the two spins' currents, the more so the nearer the ordering temperature is, which isn't calculated here.", "A magnet's phonons are interpolated plainly, with no correction from the mesh for the Fermi surface, which can put λ a fifth or more off.", "These numbers are for spins that are held in order, which can itself make directions differ. If the real crystal orders only below 300 K, or not at all, then at 300 K its current isn't polarised, and any disordered moments may scatter more than the phonons do.", "It's in PBEsol since we don't run r²SCAN's linear response on magnets.", "The remaining notes are on the crystal's structure and ground state.", "Without a U, r²SCAN can turn an insulating sulfide or selenide with moments into a metal, as r²SCAN did GaV₄S₈ in our tests, though most such metals had no gap in HSE06 either.", "r²SCAN can give a metal moments that are too large, or that the real one lacks, and can choose the wrong order."], "caution": "Some of these results are doubtful; see the notes after them.", "structure": {"cell": {"a": 14.713, "b": 3.462, "c": 7.011, "beta": 126.35}, "sites": [["Fe", "4i", 0.2362, 0, 0.3243], ["V", "2a", 0, 0, 0], ["Se", "4i", 0.1169, 0, 0.462], ["Se", "4i", 0.3721, 0, 0.0062]], "relaxed_in": "r²SCAN", "starting_structure": "a calculated one from the Materials Project"}, "values": {"resistivity_300K_microohm_cm": 320, "principal_resistivity_300K_microohm_cm": [150, 450, 2900], "current_weighted_mean_free_path_300K_nm": 1.2, "size_of_the_currents_spin_polarisation_percent": 0, "carriers_by_spin": {"each": {"plasma_energy_eV": 1.2, "states_at_fermi_level_per_eV_per_atom": 0.42, "electron_phonon_coupling_lambda": 0.78, "transport_electron_phonon_coupling": 0.78}}}, "ground_state": {"method": "r²SCAN", "program": "dft", "energy_above_hull_meV_per_atom": 79, "magnetic_order": "antiferromagnetic"}, "notes_on_the_results": {"notes": ["The ground state is a semimetal, whose bands overlap by under 0.5 eV, so the values depend strongly on where the functional puts the bands' edges. Two such crystals that we compared with measurements got only about a third of their measured resistivities.", "The values aren't for the structure given, but for the one to which it relaxes again in PBEsol, where its volume is 10.2% smaller and its cell's proportions change by 4%. The moments within its atoms' spheres are 37% below the ground state's.", "The resistivity that is given without an axis is the inverse of the conductivity's mean over directions, any mean free path is a mean too, and each plasma energy a root mean square. The mean free path is so short that a real crystal's resistivity would begin to saturate.", "The two spins conduct alike along every direction, so the current isn't polarised.", "Any mean free path isn't scaled to the converged plasma energies, and its convergence wasn't checked. With an eighth of the points on the mesh for the Fermi surface, the resistivity differs by up to 6%. For any spin that carries much of the current, the full mesh's density of states is within 3% of the converged one. There were 2 runs, in which the phonons' mesh, the k-points and the Fermi surface's mesh stood for supercells of the following widths. At 12, 35 and 93 Å, some phonons came out imaginary between the calculated wavevectors. The run at 13, 38 and 102 Å gave this result. Since another run had very soft or imaginary phonons, the crystal may be nearly unstable, and the result is rougher than usual. At q = (0.76, 0.25, −0.26) and q = (1, 0, −0.5) in the reciprocal axes of the cell that is given, where a distortion would double the magnetic cell, the phonons are merely interpolated, so an instability there could be missed.", "In PBEsol the crystal relaxed again to a volume 10% smaller than the ground state's. So a difference from a value for the structure given may be partly the structure's.", "The remaining notes are on the crystal's structure and ground state.", "Another structure of this formula, one from the Materials Project in space group Cm, lies 12 meV per atom below the crystal.", "In its magnetic order, a distortion strains the crystal by up to 0.8% and shifts atoms by up to 0.07 Å, which is averaged out in the structure that is given."]}, "run_times": {"this_property": ["PBEsol single point (14 atoms, 36 k-points, spin-polarised): 28 s on 4 vCPUs (Intel Xeon).", "PBEsol relaxation, 2 runs (14 atoms, spin-polarised): 31 s (150 k-points, 10 steps) and 35 s (384 k-points, 5 steps) on 16 vCPUs (AMD EPYC).", "PBEsol DFPT electron–phonon coupling with its ground state and Boltzmann resistivity, stopped early after an imaginary phonon (14 atoms, 216 k-points, 8-point q-mesh, spin-polarised): 9.5 h on 60 vCPUs (Intel Xeon).", "PBEsol DFPT electron–phonon coupling with its ground state and Boltzmann resistivity (14 atoms, 216 k-points, 8-point q-mesh, 4,096-point fine k- and q-mesh, spin-polarised): 9.6 h on 60 vCPUs (Intel Xeon).", "Together these used 1146 vCPU-hours."]}}